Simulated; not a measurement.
{"formula": "NbMo2Te6", "space_group": "C2/m", "property": "magnetic ground state among collinear orders", "method": {"name": "r²SCAN+rVV10", "program": "dft", "known_error": "On metals with no moment on V to Ni or in an f shell in our tests, it told rightly whether a magnet has a net moment or is an antiferromagnet in 4 of 7, gave moments to 7 of 18 that have no magnetic order, and made weak magnets' moments several times too large. Its competing phases and elements may have used any of our builds. Put on one zero, their energies agreed within 0.13 meV per atom in nine of ten, but about one magnetic run in fifty ended in another state."}, "notes": ["The moments are spins alone, and a site's is that within a sphere whose radius is about 0.4 of its atom's shortest bond.", "The values with spin–orbit coupling rest on a further run, with no atom moved and the spins started along c. All the others leave it out."], "caution": "Some of these results are doubtful; see the notes after them.", "values": {"magnetic_order": "antiferromagnetic", "kind_of_order_is_decided_in_this_method": true, "net_moment_μB_per_formula_unit": 0.0, "site_moments_μB": {"Mo": [0.5, -0.5]}, "with_spin_orbit": {"sizes_of_spin_moments_μB": {"Mo": 0.5}}, "without_it_on_the_same_k_points": {"sizes_of_spin_moments_μB": {"Mo": 0.51}}, "list_of_orders": [{"order": "the ground state's order (spins opposed in half of the Mo–Mo pairs at 3.09 Å)", "energy_meV_per_magnetic_atom": -5.4}, {"order": "no moments", "energy_meV_per_magnetic_atom": 0}]}, "structure": {"cell": {"a": 17.662, "b": 3.584, "c": 8.265, "beta": 113.94}, "sites": [["Nb", "2a", 0, 0, 0], ["Mo", "4i", 0.3198, 0, 0.6378], ["Te", "4i", 0.1623, 0, 0.5934], ["Te", "4i", 0.1704, 0, 0.0952], ["Te", "4i", 0.4956, 0, 0.7402]], "relaxed_in": "r²SCAN+rVV10", "starting_structure": "a calculated one from the Alexandria database"}, "ground_state": {"method": "r²SCAN+rVV10", "program": "dft", "energy_above_hull_meV_per_atom": 91}, "notes_on_the_results": {"notes": ["By their coarse meshes of k-points, the list's energies can be several meV off.", "Spins are opposed in half of the Mo–Mo pairs at 3.15 Å and in all at 3.58 Å. The spins form alternating (111) layers, 3.1 Å apart. Only some starts reach its moments, and DFT often gives such a metal moments that the real one lacks, so this one's may not be real.", "This is the lowest state found from eight collinear starts. The list's distances and energies, per Mo, are from rougher runs with fewer k-points, on the structure relaxed from parallel spins. With the two compared states relaxed and with the full k-points, this state lies 10.8 meV per Mo below the state without moments.", "The ground state's bands, in r²SCAN+rVV10, touch or overlap only slightly, and that functional can close a real gap."]}}